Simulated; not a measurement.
{"formula": "Pd7Zn", "space_group": "Fm-3m", "property": "electric field gradients and quadrupole couplings", "method": {"name": "r²SCAN", "program": "our DFT code", "known_error": "In our tests on 74 crystals, none a known magnet or with a U, 83 quadrupole couplings lay typically 10% from the measured ones, but small ones can be far off, and in four salts with nearly degenerate d orbitals Fe's Mössbauer splittings were mostly 1.6 to 3 times too large."}, "notes": ["The gradients are for atoms at rest. Vzz is the tensor's principal value of largest size. A coupling is the size of eQVzz/h, for the isotope's tabulated quadrupole moment Q (Stone, IAEA, INDC(NDS)-0833, 2021). A site's number counts its element's sites in the structure's order.", "The gradients are those of the magnetic state, whose order, uneven filling of the orbitals or slight distortion can give a site a gradient or an asymmetry that the structure's symmetry forbids. Where it makes a site's atoms differ, the largest is given. An NQR line leaves out the hyperfine field of that order, which would split it."], "caution": "Some of these results are doubtful; see the notes after them.", "values": {"sites": {"Pd1": {"Vzz_1e21_V_per_m2": 0.0}, "Pd2": {"Vzz_1e21_V_per_m2": 1.33, "asymmetry": 0.31, "Vzz_axis": "along ⟨110⟩ (towards a neighbouring Zn)", "isotope": "105Pd", "quadrupole_coupling_size_MHz": 21.2, "highest_NQR_line_MHz": 6.23}, "Zn": {"Vzz_1e21_V_per_m2": 0.0}}}, "structure": {"cell": {"a": 7.777}, "sites": [["Pd", "4a", 0, 0, 0], ["Pd", "24d", 0, 0.25, 0.25], ["Zn", "4b", 0.5, 0.5, 0.5]], "relaxed_in": "r²SCAN", "starting_structure": "a calculated one from the Open Quantum Materials Database"}, "ground_state": {"method": "r²SCAN", "program": "our DFT code", "energy_above_hull_meV_per_atom": 8, "magnetic_order": "ferromagnetic", "kind_of_order_is_decided_in_this_method": false}, "notes_on_the_results": {"notes": ["At Pd2, a coarser mesh of k-points changes the gradient by 8%.", "By Löwdin's projections, Pd2's d orbitals hold 9.36 electrons, and dxy + dx²−y² − (dxz + dyz)/2 − dz² is −0.06, with z along the axis of Vzz. These counts move charge from anions to cations, so they compare only between sites with like neighbours, and to about 0.03 electron. A positive imbalance makes Vzz more positive, but uneven p orbitals, which aren't counted, often outweigh it.", "The gradient at Pd2 is what is left of large parts that cancel. In our repeats of gradients over 0.3 × 10²¹ V/m² that passed our other checks, our DFT code's and VASP's sizes differed by over a quarter at 3 of 36 sites of Pd and 12 of 55 of Pt.", "The remaining notes are on the crystal's structure and ground state.", "The magnetic order is undecided, since the lowest states are too close to rank with confidence. DFT often gives a metal weak moments that the real one lacks, so this one's may not be real."]}, "run_times": {"this_property": ["Our DFT code, r²SCAN single point with electric field gradients (8 atoms, 15×15×15 k-mesh, spin-polarised): 32 s on 16 vCPUs (AMD EPYC).", "Our DFT code, r²SCAN single point with electric field gradients (8 atoms, 12×12×12 k-mesh, spin-polarised): 58 s on 4 vCPUs (AMD EPYC).", "Our DFT code, r²SCAN single point (8 atoms, 9×9×9 k-mesh, spin-polarised): 40 s on 4 vCPUs (AMD EPYC).", "Together these used 15 vCPU-minutes."]}}